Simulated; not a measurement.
{"formula": "LiSr3AuO6", "space_group": "R-3c", "property": "band gap", "method": {"name": "HSE06, without phonons or spin–orbit coupling, but for the values that name the coupling", "program": "dft", "known_error": "In our one test on a compound with trivalent Cu, Ag or Au, the mixed-valent AgO, HSE06's gap was a few tenths of an eV narrower than the measured one, though it often overstates other metals' gaps between d levels."}, "notes": ["If this gap lies between the filled and the empty d levels of Au, excitations within that shell can absorb light far below it.", "The change that spin–orbit coupling makes to the gap is from HSE06 made self-consistent with it.", "Coordinates of k are in the reciprocal axes of the conventional cell."], "structure": {"cell": {"a": 9.657, "c": 11.214}, "sites": [["Li", "6a", 0, 0, 0.25], ["Sr", "18e", 0.3597, 0, 0.25], ["Au", "6b", 0, 0, 0], ["O", "36f", 0.0225, 0.1768, 0.3927]], "relaxed_in": "r²SCAN", "starting_structure": "a calculated one from the Open Quantum Materials Database"}, "values": {"band_gap_eV": 3.78, "gap_type": "indirect", "valence_top_at": "zone-boundary point k = (0.5, 0.5, 0)", "conduction_bottom_at": "Γ", "least_direct_gap_eV": 3.83, "least_direct_gap_at": "Γ", "band_gap_with_spin_orbit_eV": 3.8, "least_direct_gap_with_spin_orbit_eV": 3.85}, "ground_state": {"method": "r²SCAN", "program": "dft", "energy_above_hull_meV_per_atom": 0, "band_gap_eV": 2.53, "band_gap_with_spin_orbit_eV": 2.54, "magnetic_order": "none"}, "notes_on_the_results": {"notes": ["In hindsight, the test on AgO probably shows no error of HSE06's."]}, "run_times": {"this_property": ["HSE06 single point (22 atoms, 32 k-points): 16 s on 16 vCPUs (AMD EPYC).", "HSE06 single point with band energies (22 atoms, 3×3×3 k-mesh, bands at 1 k-point): 19 s on 16 vCPUs (AMD EPYC).", "HSE06+SOC single point with band energies (22 atoms, 3×3×3 k-mesh, bands at 1 k-point): 62 s on 32 vCPUs (AMD EPYC).", "Together these used 42 vCPU-minutes."]}}